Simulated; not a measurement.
{"material": "amorphous SiO₂/largely crystalline HfO₂ with an oxide layer of 75% Nb and 25% Sn", "family": "dipole layers between amorphous silica and largely crystalline hafnia", "design": {"dopant": "Nb", "codopant": "Sn", "share": 25}, "added_cations_1e14_per_cm2": {"Nb": 5.44, "Sn": 1.81}, "method": "Learned potentials made this structure. NEP89 quenched the two films, and PET-MAD relaxed them, and then, with every mass set to 25 u, melted the middle of the stack at 5000 K, held it at 3200 K for 4.5 ps, cooled it to 1400 K in 9 ps and then to 100 K, and relaxed it. r²SCAN at 500 eV (PAW, Γ point, dipole correction) then relaxed it for up to 12 steps, towards 0.12 eV/Å. Atoms tagged 0 stayed where the potentials put them, and those tagged 2 moved as one body. The undoped stacks' and crystalline oxides' values were calculated beforehand in the DFT code, with the same PAW files. A threshold shift is the vacuum step of a blank, which is the same stack with a layer of HfO₂, less this stack's.", "check_against_measurements": "This method missed its check: for six elements, differences between mean shifts were 0.32 V off, where 0.25 was allowed and predicting no change gives 0.44. That supports a large change's direction, and not its size. The other quantities are unchecked. No measured shift was compared for Nb. No measured shift was compared for Sn.", "limits": "There is no silicon channel, gate metal or fixed charge, and the layer was put at the interface by hand. The potentials have no explicit long-range electrostatics. PET-MAD's energies favour large dipoles more than r²SCAN's do, so it probably exaggerates differences between layers. The slab's free faces can set its gap. The melt's height is fixed by an assumed volume for each oxide, which the added thickness mostly repeats.", "note": "This is one small glass. Its step scatters from glass to glass by 0.6 to 1.2 V, depending on the layer, so only the mean of many is a prediction. A state's shares are as the DFT code divides it among the atoms, and another division would give other shares.", "zero_of_the_shifts": "The blank only adds HfO₂ to HfO₂, which should shift nothing, yet its vacuum step lies 0.26 ± 0.05 V from that of the stack with no layer, for an unknown cause. So the zero of these shifts is unsure by about that much, and those from the blank were mostly more negative than the measured ones. This layer's mean shift is negative from the blank and positive from the stack with no layer, so the calculation doesn't show which way it moves a threshold.", "threshold_shift_of_all_cells_V": {"mean": -0.261, "standard_error": 0.077, "cells": 123, "mean_from_the_stack_with_no_layer": 0.012}, "r2SCAN": {"vacuum_step_hafnia_less_silica_eV": -1.35, "slab_gap_eV": 2.7, "highest_filled_state_shares": {"O": 0.95, "Si": 0.0, "Hf": 0.04, "Sn": 0.01, "Nb": 0.0}, "lowest_empty_state_shares": {"O": 0.33, "Si": 0.0, "Hf": 0.05, "Sn": 0.0, "Nb": 0.62}, "threshold_shift_V": 0.323, "largest_force_left_eV_per_angstrom": 0.086, "dopants": {"Nb": {"effective_coordination_number": 4.87, "oxygen_bond_angstrom": 1.936, "share_of_its_oxygens_on_Si": 0.27, "share_of_its_oxygens_on_Hf": 0.65}, "Sn": {"effective_coordination_number": 4.35, "oxygen_bond_angstrom": 1.979, "share_of_its_oxygens_on_Si": 0.22, "share_of_its_oxygens_on_Hf": 0.78}}, "Si_O_Si_bridges": 44, "oxygens_on_one_Si": 8, "O_O_bonds": 0}, "structure_from_the_learned_potentials": {"cell_angstrom": [10.5, 10.5, 30.0], "elements": "O Si O Si O O O O O O Si O Si O O O O Si O Si O O O Si O O Si O O O O Si Si Si O O Si O Si O O O O O O O Si Si Si O Si O Si Si O Si O O O O Si O Si Si O O O O O O Si O O Hf O O O O O O O Hf O O Hf O O Hf Hf Hf Hf O O O O O Hf O O O O O Hf O Hf Hf Hf O Hf O Hf Hf O O O Hf O Hf Hf O O O O Hf O O O O O O Hf O O Hf O O Hf O O Hf Hf O O O Sn O Nb O O Nb O Nb O O O O O Nb O O O O O O O Sn O O O Nb Nb", "tags": "100011000101101101011011100110011111000111001110001001111000010000000100112112122211122211122211212112212121122112112112212212222112221121122211111111111111111111111111111", "positions_angstrom": [[1.04, 3.4, 10.282], [8.499, 0.38, 6.6], [6.005, 5.307, 8.192], [9.253, 5.872, 7.135], [6.549, 2.216, 12.176], [6.87, 3.847, 10.206], [2.183, 1.842, 8.381], [8.112, 10.235, 8.043], [0.698, 2.908, 6.46], [6.237, 9.077, 9.633], [9.8, 2.844, 7.307], [8.88, 5.838, 10.914], [0.989, 1.995, 9.46], [5.594, 0.103, 7.574], [2.752, 3.781, 12.168], [8.989, 1.182, 11.546], [1.512, 9.627, 8.049], [6.915, 8.696, 11.063], [10.091, 1.973, 8.644], [9.388, 7.09, 10.03], [4.291, 4.094, 9.851], [7.318, 10.379, 5.588], [6.862, 1.078, 9.84], [3.818, 4.672, 11.309], [6.989, 10.128, 11.98], [7.854, 5.862, 6.303], [1.434, 7.113, 6.286], [0.485, 10.213, 12.81], [2.774, 8.361, 10.008], [1.994, 0.681, 6.02], [9.397, 4.352, 7.674], [1.275, 1.425, 15.987], [0.055, 0.957, 11.902], [1.158, 3.611, 11.901], [3.906, 9.866, 13.061], [5.116, 1.41, 17.457], [5.011, 2.874, 6.385], [5.503, 6.865, 6.085], [4.252, 7.87, 6.093], [8.45, 8.295, 10.644], [1.948, 8.025, 12.493], [0.918, 0.788, 10.524], [9.069, 6.907, 8.398], [4.816, 9.271, 5.377], [0.473, 7.238, 10.418], [2.963, 6.04, 11.079], [6.621, 3.809, 11.831], [2.5, 8.381, 8.441], [2.096, 2.129, 6.776], [8.59, 2.023, 6.578], [2.0, 7.358, 11.037], [5.71, 4.23, 5.804], [5.738, 3.947, 9.068], [9.162, 5.339, 12.437], [7.932, 4.286, 12.636], [7.386, 1.096, 11.379], [0.208, 4.807, 12.424], [1.685, 7.072, 7.905], [0.053, 6.23, 6.167], [9.991, 10.393, 6.294], [1.025, 9.971, 6.519], [5.239, 4.627, 12.155], [6.66, 10.376, 8.755], [6.28, 5.552, 6.591], [3.852, 8.416, 7.559], [5.303, 1.534, 5.503], [3.381, 3.003, 6.351], [5.571, 2.79, 7.93], [1.128, 8.597, 5.691], [8.385, 0.37, 15.594], [5.718, 0.02, 5.95], [2.946, 6.941, 5.6], [9.849, 9.745, 18.791], [8.139, 6.874, 15.383], [6.408, 9.182, 22.803], [6.005, 0.46, 14.605], [9.955, 7.941, 16.248], [6.405, 3.935, 22.805], [8.691, 3.126, 20.285], [8.158, 3.609, 24.616], [8.158, 8.86, 24.616], [4.656, 5.049, 23.098], [2.964, 3.95, 19.093], [2.152, 1.7, 17.387], [9.758, 8.637, 20.524], [9.906, 9.183, 22.8], [1.164, 1.167, 24.563], [8.156, 10.298, 23.09], [8.773, 1.356, 19.441], [2.635, 5.182, 17.498], [6.248, 6.521, 20.354], [9.91, 1.208, 22.609], [4.658, 1.167, 24.562], [2.904, 3.936, 22.805], [4.639, 2.426, 20.484], [0.341, 1.527, 19.586], [4.658, 10.297, 23.091], [6.412, 3.871, 18.697], [1.155, 3.607, 24.623], [2.934, 0.401, 19.346], [6.194, 6.188, 15.78], [6.407, 6.459, 22.614], [2.906, 7.713, 24.195], [2.014, 8.524, 15.114], [2.906, 2.46, 24.19], [6.417, 3.224, 20.628], [9.907, 2.462, 24.191], [1.119, 4.975, 21.032], [9.822, 4.935, 20.144], [1.152, 8.86, 24.617], [1.157, 5.047, 23.098], [3.273, 8.898, 19.928], [7.432, 0.01, 18.075], [2.909, 1.213, 22.603], [7.802, 5.275, 20.901], [3.012, 5.49, 20.53], [4.652, 3.607, 24.619], [6.745, 1.305, 16.315], [6.417, 9.909, 19.817], [9.91, 3.932, 22.804], [8.15, 1.17, 24.56], [4.267, 7.263, 20.526], [1.163, 6.419, 24.567], [1.155, 10.299, 23.09], [2.31, 6.469, 19.002], [2.911, 6.463, 22.611], [2.905, 9.187, 22.808], [9.906, 6.459, 22.613], [8.158, 6.419, 24.569], [8.402, 10.227, 20.888], [8.851, 9.615, 16.906], [6.405, 1.209, 22.604], [4.658, 8.856, 24.616], [6.408, 7.711, 24.195], [5.861, 6.307, 18.336], [6.826, 1.39, 19.981], [9.907, 7.715, 24.192], [1.22, 9.314, 20.594], [4.969, 8.598, 15.344], [6.405, 2.462, 24.188], [8.159, 5.049, 23.096], [4.657, 6.416, 24.573], [4.721, 9.92, 20.906], [4.952, 4.92, 20.986], [9.659, 3.696, 16.879], [4.967, 8.944, 18.472], [6.136, 4.588, 16.976], [1.935, 8.858, 18.051], [0.471, 2.811, 15.69], [2.187, 9.633, 13.548], [4.293, 4.274, 16.792], [1.341, 7.749, 16.592], [0.35, 0.246, 16.741], [2.054, 0.747, 14.776], [6.729, 3.234, 15.847], [5.982, 7.968, 12.131], [0.159, 4.401, 18.409], [5.318, 7.733, 16.979], [8.413, 5.173, 16.578], [7.42, 8.474, 14.329], [0.597, 2.292, 12.641], [7.344, 8.146, 20.162], [7.358, 8.181, 16.89], [1.18, 5.896, 16.325], [8.61, 2.185, 17.57], [3.855, 2.142, 18.727], [3.54, 6.941, 16.864], [9.797, 6.885, 19.715], [9.045, 6.31, 13.716], [1.176, 0.254, 18.61], [5.869, 9.305, 13.777]]}, "structure_after_r2SCAN": {"cell_angstrom": [10.5, 10.5, 30.0], "elements": "O Si O Si O O O O O O Si O Si O O O O Si O Si O O O Si O O Si O O O O Si Si Si O O Si O Si O O O O O O O Si Si Si O Si O Si Si O Si O O O O Si O Si Si O O O O O O Si O O Hf O O O O O O O Hf O O Hf O O Hf Hf Hf Hf O O O O O Hf O O O O O Hf O Hf Hf Hf O Hf O Hf Hf O O O Hf O Hf Hf O O O O Hf O O O O O O Hf O O Hf O O Hf O O Hf Hf O O O Sn O Nb O O Nb O Nb O O O O O Nb O O O O O O O Sn O O O Nb Nb", "tags": "100011000101101101011011100110011111000111001110001001111000010000000100112112122211122211122211212112212121122112112112212212222112221121122211111111111111111111111111111", "positions_angstrom": [[1.086, 3.285, 10.313], [8.499, 0.38, 6.6], [6.005, 5.307, 8.192], [9.253, 5.872, 7.135], [6.587, 2.108, 12.2], [6.865, 3.786, 10.206], [2.183, 1.842, 8.381], [8.112, 10.235, 8.043], [0.698, 2.908, 6.46], [6.264, 9.032, 9.582], [9.8, 2.844, 7.307], [8.933, 5.709, 10.87], [0.984, 1.918, 9.452], [5.594, 0.103, 7.574], [2.788, 3.675, 12.196], [9.017, 1.029, 11.613], [1.512, 9.627, 8.049], [6.927, 8.598, 10.999], [10.091, 1.973, 8.644], [9.403, 7.001, 10.019], [4.3, 4.019, 9.854], [7.318, 10.379, 5.588], [6.88, 1.014, 9.892], [3.835, 4.566, 11.318], [6.992, 9.973, 11.983], [7.854, 5.862, 6.303], [1.434, 7.113, 6.286], [0.524, 9.987, 12.743], [2.761, 8.292, 10.014], [1.994, 0.681, 6.02], [9.397, 4.352, 7.674], [1.26, 0.947, 16.039], [0.1, 0.775, 11.893], [1.205, 3.435, 11.927], [3.886, 9.527, 13.08], [5.122, 0.878, 17.392], [5.011, 2.874, 6.385], [5.503, 6.865, 6.085], [4.252, 7.87, 6.093], [8.467, 8.188, 10.647], [1.902, 7.741, 12.48], [0.896, 0.674, 10.471], [9.069, 6.907, 8.398], [4.816, 9.271, 5.377], [0.488, 7.121, 10.361], [2.982, 5.916, 11.016], [6.631, 3.695, 11.825], [2.5, 8.381, 8.441], [2.096, 2.129, 6.776], [8.59, 2.023, 6.578], [2.003, 7.214, 10.978], [5.71, 4.23, 5.804], [5.738, 3.947, 9.068], [9.207, 5.196, 12.385], [7.944, 4.188, 12.619], [7.412, 0.957, 11.429], [0.219, 4.599, 12.423], [1.685, 7.072, 7.905], [0.053, 6.23, 6.167], [9.991, 10.393, 6.294], [1.025, 9.971, 6.519], [5.251, 4.507, 12.172], [6.66, 10.376, 8.755], [6.28, 5.552, 6.591], [3.852, 8.416, 7.559], [5.303, 1.534, 5.503], [3.381, 3.003, 6.351], [5.571, 2.79, 7.93], [1.128, 8.597, 5.691], [8.411, -0.15, 15.564], [5.718, 0.02, 5.95], [2.946, 6.941, 5.6], [9.866, 9.147, 18.763], [8.15, 6.422, 15.336], [6.421, 8.536, 22.743], [6.046, 0.087, 14.552], [9.958, 7.414, 16.215], [6.419, 3.29, 22.745], [8.684, 2.518, 20.316], [8.172, 2.964, 24.556], [8.171, 8.215, 24.556], [4.669, 4.404, 23.038], [3.039, 3.407, 18.949], [2.147, 1.162, 17.429], [9.75, 8.025, 20.467], [9.92, 8.538, 22.74], [1.178, 0.521, 24.503], [8.17, 9.653, 23.03], [8.782, 0.778, 19.454], [2.735, 4.673, 17.368], [6.263, 5.925, 20.273], [9.923, 0.563, 22.549], [4.672, 0.521, 24.502], [2.917, 3.291, 22.745], [4.633, 1.852, 20.428], [0.356, 0.909, 19.635], [4.671, 9.652, 23.031], [6.445, 3.334, 18.631], [1.168, 2.962, 24.563], [2.963, -0.195, 19.314], [6.207, 5.715, 15.702], [6.42, 5.814, 22.553], [2.92, 7.068, 24.135], [1.973, 8.108, 15.064], [2.92, 1.815, 24.13], [6.422, 2.651, 20.561], [9.92, 1.817, 24.131], [1.159, 4.356, 20.966], [9.832, 4.328, 20.15], [1.166, 8.215, 24.557], [1.17, 4.402, 23.038], [3.295, 8.284, 19.87], [7.456, -0.557, 18.044], [2.923, 0.568, 22.543], [7.798, 4.671, 20.837], [3.037, 4.875, 20.444], [4.666, 2.962, 24.559], [6.799, 0.805, 16.31], [6.436, 9.323, 19.786], [9.923, 3.287, 22.744], [8.163, 0.525, 24.5], [4.298, 6.658, 20.475], [1.176, 5.774, 24.507], [1.169, 9.654, 23.03], [2.382, 5.898, 18.92], [2.925, 5.818, 22.551], [2.919, 8.542, 22.748], [9.92, 5.813, 22.553], [8.172, 5.773, 24.508], [8.396, 9.63, 20.841], [8.885, 9.1, 16.877], [6.418, 0.564, 22.544], [4.671, 8.211, 24.556], [6.421, 7.065, 24.135], [5.898, 5.771, 18.247], [6.818, 0.804, 19.936], [9.92, 7.07, 24.132], [1.236, 8.695, 20.548], [4.984, 8.214, 15.329], [6.418, 1.816, 24.128], [8.172, 4.403, 23.036], [4.67, 5.771, 24.512], [4.739, 9.294, 20.861], [4.978, 4.318, 20.919], [9.607, 3.178, 16.854], [4.981, 8.379, 18.427], [6.198, 4.091, 16.909], [1.923, 8.294, 17.994], [0.463, 2.323, 15.72], [2.168, 9.307, 13.55], [4.384, 3.776, 16.637], [1.36, 7.22, 16.511], [0.344, -0.249, 16.756], [2.068, 0.341, 14.818], [6.86, 2.722, 15.818], [5.973, 7.799, 11.997], [0.089, 3.804, 18.412], [5.337, 7.237, 16.878], [8.438, 4.696, 16.484], [7.356, 8.032, 14.283], [0.695, 2.084, 12.646], [7.379, 7.544, 20.112], [7.367, 7.682, 16.823], [1.207, 5.358, 16.279], [8.627, 1.636, 17.584], [3.857, 1.551, 18.686], [3.556, 6.444, 16.739], [9.821, 6.27, 19.697], [9.15, 6.163, 13.657], [1.184, -0.33, 18.622], [5.871, 8.947, 13.732]]}, "run_times": ["melt and quench of 2 cells with the learned potential PET-MAD, 64 runs (171 atoms): 3,361 to 6,929 s each on 4 vCPUs (AMD EPYC, Intel Xeon).", "r²SCAN relaxation, 128 runs (171 atoms): 155 to 892 s each on 16 vCPUs (AMD EPYC, Intel Xeon).", "HSE06 single point, 4 runs (171 atoms): 633 to 824 s each on 16 vCPUs (AMD EPYC, Intel Xeon)."]}